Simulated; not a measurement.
{"formula": "CoTiV4O12", "space_group": "C2", "property": "relaxed structure and formation energy", "method": {"name": "r²SCAN+U (U = 2.3 eV on Co, 1.4 eV on Ti and 1 eV on V)", "program": "dft", "known_error": "On oxides and halides with a U in our tests, it missed measured formation enthalpies by 0.03 eV per atom and volumes by 1% on average. Its competing phases and elements may have used any of our builds. Put on one zero, their energies agreed within 0.13 meV per atom in nine of ten, but about one magnetic run in fifty ended in another state."}, "notes": ["A learned potential took the relaxation's first steps, and DFT finished it. No distortion of lower symmetry was looked for, except any that an order of spins or orbitals brings, so the crystal may be unstable against one.", "The hull is built from a list of measured and predicted phases of these elements, in the same method. Most of those were relaxed by a learned potential and then loosely by DFT, which in a few left the potential's cell as it was.", "The energies of the metals with a U, and of O₂, F₂ and Cl₂, each have a shift that is fitted to measured formation enthalpies.", "A label such as V1 counts that element's sites, in the structure's order.", "The formation energy is relative to Co's fitted energy, Ti's fitted energy, V's fitted energy and O₂'s fitted energy.", "In our tests on oxides, the gap in r²SCAN with a U missed measured ones by 0.5 eV on average, and was about as often too wide as too narrow.", "r²SCAN+U can choose the wrong magnetic order, or give one to a crystal that really has none."], "caution": "Some of these results are doubtful; see the notes after them.", "structure": {"cell": {"a": 10.45, "b": 8.943, "c": 5.51, "beta": 109.31}, "sites": [["Co", "2a", 0, -0.0037, 0], ["Ti", "2b", 0, 0.1627, 0.5], ["V", "4c", 0.2137, 0.6853, 0.0438], ["V", "4c", 0.2193, 0.4776, 0.5703], ["O", "4c", 0.1023, 0.019, 0.3913], ["O", "4c", 0.1117, 0.1629, 0.869], ["O", "4c", 0.1284, 0.3209, 0.4683], ["O", "4c", 0.1471, 0.6183, 0.7357], ["O", "4c", 0.16, 0.5848, 0.25], ["O", "4c", 0.177, 0.8722, 0.0672]], "relaxed_in": "r²SCAN+U (U = 2.3 eV on Co, 1.4 eV on Ti and 1 eV on V)", "before_relaxation": {"source": "a calculated one from the Alexandria database", "space_group": "C2", "cell": {"a": 10.589, "b": 9.151, "c": 5.608, "beta": 108.6}, "sites": [["Co", "2a", 0, 0, 0], ["Ti", "2b", 0, 0.1746, 0.5], ["V", "4c", 0.2153, 0.6852, 0.0526], ["V", "4c", 0.2251, 0.4794, 0.5792], ["O", "4c", 0.0997, 0.0273, 0.3825], ["O", "4c", 0.1105, 0.1622, 0.8656], ["O", "4c", 0.1284, 0.3223, 0.4799], ["O", "4c", 0.1513, 0.6185, 0.7458], ["O", "4c", 0.1617, 0.5824, 0.2581], ["O", "4c", 0.1737, 0.8708, 0.0713]]}}, "values": {"formation_energy_eV_per_atom": -2.379, "energy_above_hull_meV_per_atom": 59, "band_gap_eV": 1.18, "gap_is_direct": true, "least_direct_gap_eV": 1.18, "density_g_per_cm3": 3.43, "volume_Å3_per_atom": 13.5, "magnetic_order": "ferrimagnetic", "kind_of_order_is_decided_in_this_method": false, "net_moment_μB_per_formula_unit": 1.0, "dimensions_of_bonding": 3, "is_polar": true, "nearest_neighbours_Å": {"V–O": 1.68, "Ti–O": 1.89, "Co–O": 2.08}, "neighbours": {"Co": "6 O (4 at 2.08 and 2 at 2.16 Å)", "Ti": "6 O (2 at 1.89, 2 at 1.98 and 2 at 2.00 Å) [TiO₆ octahedron, angles 83 to 97°]", "V1": "4 O at 1.68 to 1.74 Å [VO₄ tetrahedron, angles 106 to 113°]", "V2": "5 O at 1.68 to 2.15 Å [VO₅ trigonal bipyramid]", "O1 and O2": "1 V at 1.74 to 1.84 Å, 1 Ti at 1.89 to 1.98 Å and 1 Co at 2.08 to 2.16 Å", "O3": "1 V at 1.68 Å and 1 Ti at 2.00 Å (V–O–Ti 152°)", "O4": "2 V at 1.72 and 1.85 Å (129° apart)", "O5": "2 V at 1.68 and 1.92 Å (144° apart)", "O6": "2 V at 1.73 and 2.15 Å and 1 Co at 2.08 Å"}, "shortest_distances_of_other_pairs_Å": {"Co–V": 3.11, "Co–Ti": 3.13, "Ti–V": 3.21, "V–V": 3.22}, "lowest_mixture_of_other_formulas": [{"formula": "CoV3O8", "space_group": "Iba2", "share_of_atoms": 0.667, "formation_energy_eV_per_atom": -2.216, "structure_is_from": "the Materials Project"}, {"formula": "TiO2", "space_group": "I4_1/amd", "share_of_atoms": 0.167, "formation_energy_eV_per_atom": -3.301, "structure_is_from": "the Materials Project"}, {"formula": "VO2", "space_group": "P2_1/c", "share_of_atoms": 0.167, "formation_energy_eV_per_atom": -2.465, "structure_is_from": "our own calculations"}], "energy_above_that_mixture_meV_per_atom": 59}, "notes_on_the_results": {"notes": ["Through its 6 O, Co shares edges with 2 Ti and 2 V, and corners with 4 V. Through its 6 O, Ti shares edges with 2 Co, and corners with 6 V. Through its 4 O, V1 shares corners with 2 Co, 1 Ti and 3 V (V–O–V 116 to 144°). Through its 5 O, V2 shares an edge with 1 Co, and corners with 2 Ti and 3 V (V–O–V 116 to 144°).", "The TiO₂ in the mixture lies 8 meV per atom below its usual form, which is in space group P4_2/mnm (COD 9001681).", "Another structure of this formula, one from the Materials Project in space group P1, lies 2 meV per atom above the crystal, which counts as a tie, and has nearly the same volume.", "The magnetic order is undecided, since the lowest states are too close to rank with confidence.", "Occupations of the d shells' natural orbitals, out of 1 for each spin, with U = 2.3 eV on Co and 1.4 eV on Ti and 1 eV on V: Co, majority 1.00 × 2, 0.99 × 3 and minority 0.99, 0.98, 0.13, 0.10, 0.04; Ti, 0.30, 0.29, 0.18, 0.15, 0.14 in both spins; V1, majority 0.38, 0.35 × 2, 0.29, 0.28 and minority 0.35, 0.34, 0.33, 0.28, 0.26; V2, majority 0.95, 0.34, 0.31, 0.26, 0.23 and minority 0.30, 0.26, 0.23, 0.20, 0.10.", "The electrons with a U may settle in several states, and this is the lowest that a search found in this cell.", "The band gap is direct, at the zone-boundary point k = (0, 0, 0.5). Both edges of the gap belong to the minority spin. The valence bands are as high at a point near k = (0.08, 0, −0.38), to within 0.01 eV. Here k is in the reciprocal axes of the conventional cell."]}, "run_times": {"relaxation_and_ground_state": ["The learned potential PET-OMat, first guess at the structure, which DFT may not use (18 atoms): 16 s on 4 vCPUs (AMD EPYC).", "r²SCAN+U single point, 11 runs (18 atoms): from 14 s (36 k-points, light settings) to 45 s (45 k-points, spin-polarised) on 4 vCPUs (AMD EPYC), summing to 5.9 min.", "r²SCAN+U single point, 12 runs (spin-polarised): from 16 s to 57 s (both of those: 36 atoms, 24 k-points, light settings) on 16 vCPUs (AMD EPYC), summing to 5.8 min.", "r²SCAN+U search for the lowest filling of the orbitals, 2 runs (18 atoms, 12 k-points, spin-polarised, light settings): 23 to 90 s each on 4 vCPUs (AMD EPYC).", "r²SCAN+U relaxation, 3 runs (spin-polarised): from 19 s (18 atoms, 36 k-points, 5 steps) to 66 s (36 atoms, 30 k-points, 6 steps) on 16 vCPUs (AMD EPYC), summing to 1.9 min.", "r²SCAN+U single point with band energies, 3 runs (18 atoms, 168 k-points, spin-polarised): from 34 s (bands at 27 k-points) to 38 s (bands at 90 k-points) on 16 vCPUs (AMD EPYC), summing to 1.8 min.", "Together these used 3.1 vCPU-hours."]}}